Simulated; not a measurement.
{"formula": "ScMg2", "space_group": "I4_1/amd", "property": "electric field gradients and quadrupole couplings", "method": {"name": "r²SCAN", "program": "dft", "known_error": "In our tests on 74 crystals, none a known magnet or with a U, 83 quadrupole couplings lay typically 10% from the measured ones, but small ones can be far off, and in four salts with nearly degenerate d orbitals Fe's Mössbauer splittings were mostly 1.6 to 3 times too large."}, "notes": ["The gradients are for atoms at rest. Vzz is the tensor's principal value of largest size. A coupling is the size of eQVzz/h, for the isotope's tabulated quadrupole moment Q (Stone, IAEA, INDC(NDS)-0833, 2021). A site's number counts its element's sites in the structure's order.", "The gradients are those of the magnetic state, whose order, uneven filling of the orbitals or slight distortion can give a site a gradient or an asymmetry that the structure's symmetry forbids. Where it makes a site's atoms differ, the largest is given. An NQR line leaves out the hyperfine field of that order, which would split it."], "caution": "Some of these results are doubtful; see the notes after them.", "values": {"sites": {"Sc": {"Vzz_1e21_V_per_m2": 0.92, "asymmetry": 0.39, "Vzz_axis": "at right angles to c", "isotope": "45Sc", "quadrupole_coupling_size_MHz": 4.87, "highest_NQR_line_MHz": 1.03}, "Mg1": {"Vzz_1e21_V_per_m2": 0.78, "asymmetry": 0.2, "isotope": "25Mg", "quadrupole_coupling_size_MHz": 3.75, "highest_NQR_line_MHz": 1.12}, "Mg2": {"Vzz_1e21_V_per_m2": -0.57, "asymmetry": 0.98, "isotope": "25Mg", "quadrupole_coupling_size_MHz": 2.72, "highest_NQR_line_MHz": 0.722}}}, "structure": {"origin_choice": 2, "cell": {"a": 4.515, "c": 27.33}, "sites": [["Sc", "8e", 0, 0.25, 0.2922], ["Mg", "8e", 0, 0.25, 0.1263], ["Mg", "8e", 0, 0.25, 0.7916]], "relaxed_in": "r²SCAN", "starting_structure": "a calculated one from the Alexandria database"}, "ground_state": {"method": "r²SCAN", "program": "dft", "energy_above_hull_meV_per_atom": 20, "magnetic_order": "antiferromagnetic"}, "notes_on_the_results": {"notes": ["At Mg1 and Mg2, a coarser mesh of k-points may change the gradient by up to a quarter, or by 0.04 × 10²¹ V/m² where it is small.", "Where the asymmetry is near 1, Vzz's sign and axis say little.", "The remaining notes are on the crystal's structure and ground state.", "Another structure of this formula, one built by analogy in space group I4/mmm, lies 14 meV per atom below the crystal.", "DFT often gives a metal weak moments that the real one lacks, so this one's may not be real.", "In its magnetic order, a distortion strains the crystal by up to 0.4% and shifts atoms by up to 0.02 Å, which is averaged out in the structure that is given."]}, "run_times": {"this_property": ["r²SCAN single point with electric field gradients, 2 runs (24 atoms, spin-polarised): 2.3 min (168 k-points) and 5.5 min (360 k-points) on 16 vCPUs (Intel Xeon)."]}}